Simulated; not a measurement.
{"formula": "CdGa4As4S", "space_group": "R3m", "property": "point defect", "of": {"defect": "As vacancy", "site": ["As", "3a", 0, 0, 0.0521]}, "method": {"name": "HSE06 supercell at one k-point, with the atoms held where r²SCAN left them after a search in PBEsol, and corrected for its size", "program": "VASP 6.6.1, with our DFT code for the band gap and the permittivities, and pydefect 0.10.1 for the correction", "known_error": "Seven anion vacancies' levels were 0.5 eV from measured ones on average."}, "notes": ["VASP then ran HSE06 on six of the defect's structures and on the perfect cell, with the atoms held. Those are the states that were stable in r²SCAN or might become so, and the hybrid hasn't tested any other charge. The valence-band top is the perfect cell's highest level, moved by r²SCAN's step from its k-point to the true top, and the gap of 1.2 eV is HSE06's by our DFT code."], "caution": "Some of these results are doubtful; see the notes after them.", "values": {"host_band_gap_eV": 1.24, "stable_charges": [3, 1, -1], "further_charges_may_be_stable": true, "transition_levels": [{"charges": "+3/+1", "above_valence_band_eV": 0.21, "below_conduction_band_eV": 1.03}, {"charges": "+1/-1", "above_valence_band_eV": 0.91, "below_conduction_band_eV": 0.33}]}, "structure": {"cell": {"a": 4.02, "c": 49.762}, "sites": [["Cd", "3a", 0, 0, 0], ["Ga", "3a", 0, 0, 0.1997], ["Ga", "3a", 0, 0, 0.4016], ["Ga", "3a", 0, 0, 0.5984], ["Ga", "3a", 0, 0, 0.8006], ["As", "3a", 0, 0, 0.0521], ["As", "3a", 0, 0, 0.2492], ["As", "3a", 0, 0, 0.4512], ["As", "3a", 0, 0, 0.8502], ["S", "3a", 0, 0, 0.6447]], "relaxed_in": "r²SCAN", "starting_structure": "a calculated one from the Materials Project"}, "ground_state": {"method": "r²SCAN", "program": "our DFT code", "energy_above_hull_meV_per_atom": 7, "magnetic_order": "none"}, "notes_on_the_results": {"notes": ["Charges from +3 to −3 were calculated, in a supercell of 70 atoms whose images lie 10.6 Å apart. There, at one mean-value k-point, away from Γ, VASP relaxed 23 defect structures with PBEsol, and then, with r²SCAN, the best at each charge that the defect held. A relaxation stops, often at its first step in the second functional, once it is predicted to gain under 4 meV more in the first or 8 meV in the second, and that gain is counted. One that runs out of steps may have up to 50 meV left. The size correction (after Kumagai and Oba) uses a static permittivity of 12.7 to 13.0 by axis. Of three sites it is on the one that is lowest at a charge of +3, by 0.65 and 0.81 eV in PBEsol. Its other charges were started only there, and on another site its levels may differ. Of the four sites that As has, only three were calculated.", "As the Fermi level rises through the gap, the defect's charge goes from +3 to +1, then −1. (+3/+1) lies 0.21 eV above the valence-band top and 1.03 eV below the conduction-band bottom. It takes more than one electron at once (negative U), and there the charge +2 lies 0.30 eV higher. (+1/−1) lies 0.91 eV above the valence-band top and 0.33 eV below the conduction-band bottom. It takes more than one electron at once, but there the charge 0 lies 0.01 eV higher, so near that a negative U isn't shown.", "Counting from the valence-band top, the study from r²SCAN's energies, in the same gap, has (+3/+1) at 0.04 eV; (+1/0) at 0.72 eV; (0/−1) at 0.77 eV.", "At a charge of +3, its 3 nearest Ga (at first 2.46 Å away) move about 0.55 Å outwards, and its nearest Cd (at first 2.59 Å away) moves about 0.8 Å outwards. At a charge of +1, its 3 nearest Ga (at first 2.46 Å away) move by up to 0.5 Å outwards and 0.3 Å inwards, and its nearest Cd (at first 2.59 Å away) moves about 0.8 Å inwards. At a charge of −1, one Cd atom nearby moves 2.4 Å, into the empty site, and then has 3 Ga at 2.52 to 2.73 Å.", "That near the valence-band top, and at so high a charge, (+3/+1) may not lie in the gap at all, given the error of the correction for the cell's size.", "At a charge of −1 it has in effect become Cd on As's site beside a vacancy of Cd. No barrier to that change was calculated, so a plain vacancy may persist, with other levels. Only the nearest neighbours are listed, so longer bonds may be left out.", "The study in r²SCAN has these doubts, which the hybrid hasn't tested. With the Fermi level at the valence-band top, S on As's site and a distant vacancy of S together cost 0.7 eV less, so there this vacancy may turn into such a pair.", "The remaining notes are on the crystal's structure and ground state.", "At its size, the gap in r²SCAN is typically 20 to 40% too narrow, by our tests, and can be under half the real one."]}, "run_times": {"this_property": ["Our DFT code, r²SCAN single point (10 atoms, 49 k-points): 11 s on 4 vCPUs (AMD EPYC).", "Our DFT code, HSE06 single point (10 atoms, 100 k-points): 47 min on 16 vCPUs (AMD EPYC).", "Our DFT code, r²SCAN single point with band energies (10 atoms, 100 k-points, bands at 4 k-points): 13 s on 4 vCPUs (AMD EPYC).", "Our DFT code, r²SCAN DFPT Γ-point phonons, permittivity and Born charges with their ground state (10 atoms, 121 k-points, 484-point k-mesh for the density and further k-points of its own for the field's response): 3.7 min on 16 vCPUs (AMD EPYC).", "pydefect, finite-size charge corrections, 31 runs: 2 to 3 s each on 4 vCPUs, summing to 68 s.", "Its runs, timed or not, include those on the perfect crystal, and the semilocal search for the defect's structures."]}}